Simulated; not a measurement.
{"formula": "CaCoAs2", "space_group": "P4/nmm", "property": "plasma frequency and Fermi velocity", "method": {"name": "r²SCAN", "program": "The DFT code and BoltzTraP2 26.3.1", "known_error": "In our tests on 28 metals, its plasma frequencies missed the measured ones by 13% in the median and were mostly too high, most of all in the magnets Fe and FeSn, at 1.7 and 2.6 times the measured."}, "notes": ["These are the figures of the magnetic order that is given, and can change much with that order.", "The remaining notes are on the crystal's structure and ground state.", "r²SCAN puts the magnetic metals Cr, Fe and Co too low in energy beside many of their compounds, so one that has been made can seem unstable, most of all where that element is among its competing phases.", "r²SCAN can give a metal moments that are too large, or that the real one lacks, and can choose the wrong order."], "caution": "Some of these results are doubtful; see the notes after them.", "structure": {"origin_choice": 2, "cell": {"a": 3.905, "c": 9.971}, "sites": [["Ca", "2c", 0.25, 0.25, 0.2655], ["Co", "2a", 0.75, 0.25, 0], ["As", "2b", 0.75, 0.25, 0.5], ["As", "2c", 0.25, 0.25, 0.8736]], "relaxed_in": "r²SCAN", "starting_structure": "a calculated one from the Alexandria database"}, "values": {"plasma_frequency_eV": null, "rms_fermi_velocity_1e5_m_per_s": null, "resistivity_times_mean_free_path_1e-16_ohm_m2": null}, "ground_state": {"method": "r²SCAN", "program": "dft", "energy_above_hull_meV_per_atom": 58, "magnetic_order": "antiferromagnetic"}, "notes_on_the_results": {"notes": ["The sums over the Fermi surface are at 300 K, without spin–orbit coupling, averaged over magnetic domains. The plasma frequency is Drude's, unscreened. All electrons are taken to have one mean free path λ, which isn't calculated. Correlations that make electrons heavier are left out. The figures below failed a check, so they are only a guide, and aren't given as values.", "The plasma frequency is 5.79 eV in the ab plane and 1.15 along c, with a root mean square of 4.77. The root-mean-square velocity is 6.20 × 10⁵ m/s. On their own k-mesh, these sums have 0.43 states per eV and atom at the Fermi level.", "The resistivity times λ is 11.4 × 10⁻¹⁶ Ω m² in the ab plane and 119 along c, with a harmonic mean of 16.3.", "These figures aren't quite converged: between the two densest k-meshes that were used, the lowest, the middle and the highest plasma frequency differ by 0.06, 0.32 and 0.14 eV, and their root mean square by 4%.", "These figures fail our check of the slopes at some points, where the interpolated ones are about 9% too shallow.", "The remaining notes are on the crystal's structure and ground state.", "In its magnetic order, a distortion strains the crystal by up to 1.2%, which is averaged out in the structure that is given."]}, "run_times": {"this_property": ["r²SCAN single point with band energies, 52 runs (16 atoms, 400 k-points, spin-polarised): from 52 s (bands at 60 k-points) to 2.3 min (bands at 320 k-points) on 16 vCPUs (AMD EPYC), summing to 81 min.", "BoltzTraP2, band interpolation and Boltzmann transport, 5 runs (16 atoms): from 3 s (14 bands, 60 irreducible k-points) to 58 s (16 bands, 2,100 irreducible k-points) on 4 vCPUs (AMD EPYC), summing to 97 s.", "BoltzTraP2, band interpolation and Boltzmann transport, 2 runs (16 atoms, 16 bands): 2.0 min (5,661 irreducible k-points) and 16 min (15,552 irreducible k-points) on 32 vCPUs (AMD EPYC).", "Together these used 31 vCPU-hours."]}}